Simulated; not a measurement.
{"formula": "La3Mg2In", "space_group": "Cmmm", "property": "relaxed structure and formation energy", "method": {"name": "r²SCAN", "program": "dft", "known_error": "On alloys and other crystals with few anions or none in our tests, it missed measured formation enthalpies by 0.05 eV per atom and volumes by 1.5% on average. Its competing phases and elements may have used any of our builds. Put on one zero, their energies agreed within 0.13 meV per atom in nine of ten, but about one magnetic run in fifty ended in another state."}, "notes": ["The hull is built from a list of measured and predicted phases of these elements, in the same method. Most of those were relaxed by a learned potential and then loosely by DFT, which in a few left the potential's cell as it was.", "The states at the Fermi level are averaged over about 0.1 eV.", "A label such as La1 counts that element's sites, in the structure's order.", "The formation energy is relative to double hcp La, hcp Mg and tetragonal In.", "Our list of phases has no other structure of this formula, so none was compared."], "values": {"formation_energy_eV_per_atom": -0.306, "energy_above_hull_meV_per_atom": 19, "cohesive_energy_eV_per_atom": 3.24, "band_gap_eV": 0.0, "states_at_fermi_level_per_eV_per_atom": 1.04, "unenhanced_sommerfeld_coefficient_mJ_per_K2_per_mol_of_atoms": 2.46, "density_g_per_cm3": 5.12, "volume_Å3_per_atom": 31.36, "magnetic_order": "none", "dimensions_of_bonding": 3, "is_polar": false, "nearest_neighbours_Å": {"La–In": 3.41, "La–Mg": 3.41}, "neighbours": {"La1": "4 In at 3.43 Å, 4 Mg at 3.52 Å and 6 La (4 at 3.92 and 2 at 4.00 Å)", "La2": "2 In at 3.41 Å, 6 Mg (2 at 3.41 and 4 at 3.44 Å) and 6 La (2 at 3.92, 2 at 4.00 and 2 at 4.03 Å)", "Mg": "8 La (2 at 3.41, 4 at 3.44 and 2 at 3.52 Å)", "In": "8 La (4 at 3.41 and 4 at 3.43 Å) [cube]"}, "shortest_distances_of_other_pairs_Å": {"Mg–Mg": 3.83, "In–In": 4.0}, "lowest_mixture_of_other_formulas": [{"formula": "La3In", "space_group": "P6_3/mmc", "share_of_atoms": 0.4, "formation_energy_eV_per_atom": -0.392, "structure_is_by_analogy": true}, {"formula": "LaMg2", "space_group": "Fd-3m", "share_of_atoms": 0.4, "formation_energy_eV_per_atom": -0.15, "structure_is_by_analogy": true}, {"formula": "LaMgIn", "space_group": "P-62m", "share_of_atoms": 0.2, "formation_energy_eV_per_atom": -0.542, "structure_is_by_analogy": true}], "energy_above_that_mixture_meV_per_atom": 19}, "structure": {"cell": {"a": 5.583, "b": 16.85, "c": 4}, "sites": [["La", "2a", 0, 0, 0], ["La", "4i", 0, 0.3363, 0], ["Mg", "4j", 0, 0.1721, 0.5], ["In", "2c", 0.5, 0, 0.5]], "relaxed_in": "r²SCAN", "before_relaxation": {"source": "a calculated one from the Alexandria database", "space_group": "Cmmm", "cell": {"a": 5.575, "b": 16.781, "c": 3.977}, "sites": [["La", "2a", 0, 0, 0], ["La", "4i", 0, 0.3352, 0], ["Mg", "4j", 0, 0.1704, 0.5], ["In", "2c", 0.5, 0, 0.5]]}}, "notes_on_the_results": {"notes": ["DFT reaches this structure both by itself and after a learned potential has taken the relaxation's first steps. No distortion of lower symmetry was looked for, except any that an order of spins or orbitals brings, so the crystal may be unstable against one.", "The La₃In in the mixture lies 6 meV per atom below a measured form, which is in space group Pm-3m (COD 1538828).", "The relaxed crystal is itself among the listed phases, one from Alexandria.", "No lower state came from starting with parallel or opposed spins."]}, "run_times": {"relaxation_and_ground_state": ["The learned potential PET-MAD, first guess at the structure, which DFT may not use (6 atoms): 12 s on 4 vCPUs (AMD EPYC).", "r²SCAN single point, 11 runs: from 6 s (6 atoms, 200 k-points, light settings) to 32 s (6 atoms, 200 k-points, spin-polarised, light settings) on 4 vCPUs, summing to 3.3 min.", "r²SCAN single point, 2 runs (12 atoms, 120 k-points, spin-polarised, light settings): 7 to 9 s each on 16 vCPUs (AMD EPYC).", "r²SCAN relaxation, 3 runs (6 atoms): from 7 s (240 k-points, 3 steps) to 37 s (224 k-points, spin-polarised, 13 steps) on 16 vCPUs (AMD EPYC), summing to 66 s.", "r²SCAN relaxation (6 atoms, 80 k-points, 3 steps): 7 s on 4 vCPUs (AMD EPYC).", "r²SCAN single point with band energies (6 atoms, 240 k-points, bands at 202 k-points): 10 s on 16 vCPUs (Intel Xeon).", "Together these used 39 vCPU-minutes."]}}